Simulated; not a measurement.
{"property": "binding of a point defect to a dislocation", "host": "Si", "host_structure": "diamond-cubic", "dislocation": "Frank partial of interstitial type", "burgers_vector": "1/3⟨111⟩, 3.14 Å long", "line": "⟨110⟩", "fault_plane": "{111}", "form": "5/7 ring, with every atom fourfold (rings as seen along the line)", "defect": "interstitial Na", "series": ["Interstitials at the Frank partial of interstitial type in Si, by defect", "Interstitial Na at the dislocations of Si, by dislocation", "Interstitial Na at the Frank partial of interstitial type in diamond-cubic elements, by host"], "definition": "The defect's energy in the perfect crystal less that at its best place found at the core, each over the same cell without it, so that a positive value means attraction. The defect is defined by the atoms added and removed, and may take any shape. The main value has the Fermi level at the middle of each method's own gap, and on each side the charge that HSE06 makes stable there, among those found. The cores' own bands keep their filling.", "cell": "A periodic cell of 624 atoms, 15.4 Å long along the line, has two straight dislocations of opposite sign, joined by a ribbon of extrinsic stacking fault. Each lies 19 Å from the nearest other, and the cell was strained to cancel its mean stress, except along the line. One dislocation takes the defect.", "method": "Plane-wave PAW DFT in our DFT code, at 0 K, with no vibrations or spin–orbit coupling. Every run has a cutoff of 330 eV (the middle of its fade, and below the program's default for many elements) and Gaussian smearing of 0.01 eV. r²SCAN relaxed the structures, at its own lattice. The values in HSE06 and a dielectric-dependent r²SCAN hybrid (8.5% exact exchange, which is 1/ε∞ in r²SCAN) are single points on those. Each supercell's energy follows our DFT code's search for lower electronic states, magnetic ones included. The reference is a perfect supercell of 576 atoms with the same length along the line. Forces are under 0.02 eV/Å, at the k-point (¼, ¼, ¼). Charged cells have Kumagai and Oba's correction, with r²SCAN's static permittivity (a mean of 11.7), and the two cells are aligned by the potential at the atoms farthest from the cores. A charge counts only where our own test finds its carriers bound to the defect, and not spread through the cell or along a core. A carrier that only a hybrid's own relaxation would trap is missed.", "search": "At the core the learned potential PET-MAD made 96 relaxations, from unlike hollows and other places and from random leaps. At each charge of the main search another learned potential relaxed 76 starts. In 56 more in all, the interstitial had changed places with a near atom. DFT relaxed 8 structures: the lowest of those, and at other charges its own lowest. The perfect crystal was searched likewise, with 2 in DFT.", "known_errors": "This kind of calculation missed its small check against measurements. In Si, r²SCAN binds neutral O 44% and neutral B 90% more strongly than measured, and neutral Au 53% more weakly, though measurements average over sites. A weaker check of sites, mostly against images of nitride alloys, passed with 9 of 10: in eight cases in GaN, AlN and diamond (four from one experiment) r²SCAN puts the solute on the observed side of the core, as its size alone would, and in GaN it picks the dislocation that gathers more Al, but not the one that gathers more Mg. Binding energies in other hosts, and the charge levels, are unchecked. In 15 repeats, a cell with 1.8 times the atoms changed r²SCAN's binding by 0.025 eV (3%) on average, and by up to 0.08 eV (20%) for a charged dopant in GaAs. In 5, a longer line changed it by 0.016 eV (1%) on average. In 29 random cases, two searches from different seeds, one twice as wide and neither with exchanges of atoms, gave main values within 0.05 eV in 25. For a vacancy and an interstitial in SiC they differed by 0.6 and 0.7 eV (19 and 66%). In 6 cases the energy at some charge differed by over 0.1 eV, so the other charges and the levels are less sure. On 67 bindings in 14 semiconductors, r²SCAN in VASP differed by 0.024 eV (2%) on average, and at most by 0.18 eV (43%), for Cu in InP. That leaves out five in which VASP ended in another spin state, and those in which it gave no value. In 58 tests of r²SCAN, PBEsol and RPBE on small cells, these settings gave forces within 0.5% of those at 600 eV with the default cores.", "charge": {"at_the_core": 1, "in_the_perfect_crystal": 1}, "binding_energy_eV": {"r²SCAN": 1.1, "HSE06": 1.09, "dielectric-dependent r²SCAN hybrid": 1.1}, "agreement": "All find attraction. They span 0.01 eV, or 1% of their mean size.", "by_charge": {"+3": {"r²SCAN at the core": "leaves holes in a band", "r²SCAN in the perfect crystal": "not calculated"}, "+1": {"r²SCAN at the core": "10 Si at 2.62–3.10 Å, 0.0 μB", "r²SCAN in the perfect crystal": "10 Si at 2.51–2.78 Å, 0.0 μB", "binding_eV": {"r²SCAN": 1.1, "HSE06": 1.09}}, "0": {"r²SCAN at the core": "leaves electrons in a band", "r²SCAN in the perfect crystal": "leaves electrons in a band"}, "−1": {"r²SCAN at the core": "leaves electrons in a band", "r²SCAN in the perfect crystal": "not calculated"}}, "charge_levels": {"about": "Transitions between the charges that count, in eV above the perfect crystal's valence edge, so with no shallow, hydrogen-like ones. HSE06 has only the charges that r²SCAN makes stable in or near its gap, at the core or in the crystal. The core's are given only within the window in which the clean core stays neutral, as judged by the clean array's bands and by opening a bond to trap two carriers.", "r²SCAN": {"crystal's_gap": 0.77, "in_the_perfect_crystal": "none found", "window": [0.16, 0.42], "at_the_core": "none found", "binding_eV_with_the_Fermi_level_at_the_window's_ends": [1.1, 1.1]}, "HSE06": {"crystal's_gap": 1.15, "in_the_perfect_crystal": "none found", "window": [0.19, 0.8], "at_the_core": "none found", "binding_eV_with_the_Fermi_level_at_the_window's_ends": [1.09, 1.09]}}, "by_place": {"about": "r²SCAN's binding at each unlike place that it relaxed, with the charge +1 there and in the perfect crystal.", "columns": ["x from the core's middle (Å)", "y", "the clean site's volume (% over the crystal's)", "nearest atoms", "binding (eV)"], "rows": [[0.3, -2.5, 1.1, "10 Si at 2.62–3.10 Å", 1.1], [-1.6, 1.5, 4.2, "11 Si at 2.59–3.23 Å", 0.91], [3.9, -3.5, -2.7, "12 Si at 2.58–2.96 Å", 0.68], [1.6, 2.3, -3.2, "12 Si at 2.52–3.06 Å", 0.58]]}, "structures_in_r²SCAN": {"about": "Of the main states. Atoms are given in Å from the guest, with z along the line, and at the core y normal to {111}. The crystal's nearest neighbours are 2.36 Å apart. An interstitial's clean site is the six nearest atoms of the clean cell. A Löwdin charge depends on its basis, and suits only a comparison of the two places.", "clean_core": {"period_ang": 3.85, "in_7.70_ang_of_line": {"rings_of_3_4_5_or_7_atoms": {"5": 4, "7": 6}, "atoms_without_their_four_usual_neighbours": {}}, "shortest_and_longest_bonds_ang": {"Si–Si": [2.26, 2.54]}, "least_and_greatest_bond_angle_deg": [86, 133]}, "at_the_core": {"ang_from_the_core's_middle": 2.5, "side": "level with its middle", "clean_site's_Voronoi_volume_percent_over_the_crystal's": 1.1, "electron's_potential_energy_at_the_clean_site_over_the_far_atoms'_eV": 0.03, "nearest_atoms": "10 Si at 2.62–3.10 Å", "host_atoms_that_moved_over_0.3_bonds": 0, "Lowdin_charge_e": 0.76, "moment_added_to_the_cell_muB": 0.0, "charge_correction_eV": 0.07, "atoms": ["Na 0.00 0.00 0.00", "Si 1.66 0.47 -1.98", "Si -2.28 -1.18 0.57", "Si 1.61 0.52 2.04", "Si -2.28 1.35 0.87", "Si 1.24 -1.85 -1.70", "Si -0.17 2.17 1.79", "Si -1.13 -2.16 -1.46", "Si 2.77 0.95 0.04", "Si -0.10 2.12 -2.14", "Si 1.23 -1.79 2.22", "Si -1.10 -2.10 2.43", "Si 0.38 3.39 -0.12", "Si 2.31 -2.66 0.28", "Si -2.18 1.34 -3.01", "Si -2.13 -1.10 -3.33", "Si 2.67 3.21 -0.01", "Si -3.25 2.36 -1.17"]}, "in_the_perfect_crystal": {"nearest_atoms": "10 Si at 2.51–2.78 Å", "host_atoms_that_moved_over_0.3_bonds": 0, "Lowdin_charge_e": 0.76, "moment_added_to_the_cell_muB": 0.0, "charge_correction_eV": 0.07, "atoms": ["Na 0.00 0.00 0.00", "Si 1.18 -0.84 -2.04", "Si 1.18 -0.84 2.04", "Si 0.00 2.51 0.00", "Si -2.36 -0.84 0.00", "Si -2.27 1.60 0.00", "Si 1.14 1.60 -1.96", "Si -1.13 -1.61 -1.96", "Si 1.14 1.60 1.96", "Si -1.13 -1.61 1.96", "Si 2.27 -1.61 0.00"]}}, "run_times": ["r²SCAN relaxation of the host alone in the dipole's cell, with a search for lower electronic states, in our DFT code (624 atoms): 403 s on 32 vCPUs (AMD EPYC).", "a search of a defect's sites and shapes, with the learned potential PET-MAD, 2 runs (576 to 624 atoms): 279 to 329 s each on 16 vCPUs (AMD EPYC).", "r²SCAN relaxation of the defect in the dipole's cell, with a search for lower electronic states, in our DFT code, 8 runs (625 atoms): 28 to 55 s each on one H100.", "relaxations with a learned potential, and not DFT, 10 runs (577 to 625 atoms): 3 to 20 s each on one shared H100.", "HSE06 single point of the defect in the dipole's cell, with a search for lower electronic states, in our DFT code (625 atoms): 53 s on one H100.", "HSE06 single point of the host alone in the dipole's cell, with a search for lower electronic states, in our DFT code (624 atoms): 51 s on one H200.", "r²SCAN relaxation of carriers that the clean core traps, in the dipole's cell, with a search for lower electronic states, in our DFT code, 2 runs (624 atoms): 420 to 443 s each on 32 vCPUs (AMD EPYC).", "dielectric-dependent r²SCAN hybrid single point of the defect in the dipole's cell, with a search for lower electronic states, in our DFT code (625 atoms): 69 s on one H100.", "dielectric-dependent r²SCAN hybrid single point of the host alone in the dipole's cell, with a search for lower electronic states, in our DFT code (624 atoms): 70 s on one H100.", "r²SCAN relaxation of the host alone in the perfect supercell, with a search for lower electronic states, in our DFT code (576 atoms): 321 s on 32 vCPUs (AMD EPYC).", "r²SCAN relaxation of the defect in the perfect supercell, with a search for lower electronic states, in our DFT code, 2 runs (577 atoms): 25 to 33 s each on one H100.", "HSE06 single point of the defect in the perfect supercell, with a search for lower electronic states, in our DFT code (577 atoms): 47 s on one H100.", "HSE06 single point of the host alone in the perfect supercell, with a search for lower electronic states, in our DFT code (576 atoms): 47 s on one H100.", "dielectric-dependent r²SCAN hybrid single point of the defect in the perfect supercell, with a search for lower electronic states, in our DFT code (577 atoms): 60 s on one H100.", "dielectric-dependent r²SCAN hybrid single point of the host alone in the perfect supercell, with a search for lower electronic states, in our DFT code (576 atoms): 56 s on one H200."]}